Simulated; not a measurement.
{"formula": "CsKZnSn", "space_group": "P2_1/m", "property": "effective masses", "method": {"name": "r²SCAN without spin–orbit coupling or phonons, as the bare bands' conductivity masses, averaged over each edge's carriers at 300 K", "program": "The DFT code and BoltzTraP2 26.3.1", "known_error": "In our tests against HSE06 with spin–orbit coupling, r²SCAN's mean masses were 8% off for the electrons of 12 semiconductors and 13% off for the holes of nine, which were mostly too light."}, "notes": ["A carrier's mass is the harmonic mean over directions.", "The distance to the next band is the least at one k-point, among the states within 0.1 eV of the edge.", "Coordinates of k are in the reciprocal axes of the conventional cell."], "caution": "The crystal's structure or ground state is in some doubt; see the notes after the results.", "structure": {"cell": {"a": 6.553, "b": 6.469, "c": 7.899, "beta": 110.63}, "sites": [["Cs", "2e", 0.431, 0.25, 0.8286], ["K", "2e", 0.7795, 0.25, 0.5114], ["Zn", "2a", 0, 0, 0], ["Sn", "2e", 0.1754, 0.25, 0.2654]], "relaxed_in": "r²SCAN", "starting_structure": "a calculated one from the Open Quantum Materials Database"}, "values": {"electron_mass_mₑ": 0.96, "electron_masses_by_direction_mₑ": {"along b": 0.55, "along a": 0.86, "normal to the ab plane": 6.5}, "electron_density_of_states_mass_mₑ": 1.6, "effective_density_of_conduction_states_at_300_K_per_cm3": 5e+19, "conduction_bottom_at": "near k = (0.03, 0, 0.12)", "distance_to_the_next_conduction_band_eV": 0.86, "hole_mass_mₑ": 0.86, "hole_masses_by_direction_mₑ": {"along b": 0.69, "at 5° from [10−1]": 0.78, "at 7° from [101]": 1.3}, "hole_density_of_states_mass_mₑ": 0.88, "effective_density_of_valence_states_at_300_K_per_cm3": 2.1e+19, "valence_top_at": "zone-boundary point k = (0, 0, 0.5)", "distance_to_the_next_valence_band_eV": 0.76}, "ground_state": {"method": "r²SCAN", "program": "dft", "energy_above_hull_meV_per_atom": 0, "magnetic_order": "none"}, "notes_on_the_results": {"notes": ["The remaining notes are on the crystal's structure and ground state.", "In r²SCAN, a gap as narrow as this crystal's is often half the real one, or less."]}, "run_times": {"this_property": ["r²SCAN single point with band energies, 3 runs (8 atoms, 72 k-points): from 13 s (bands at 17 k-points) to 29 s (bands at 53 k-points) on 4 vCPUs (Intel Xeon), summing to 60 s.", "r²SCAN single point with band energies, 4 runs (8 atoms, 72 k-points): from 7 s (bands at 234 k-points) to 11 s (bands at 262 k-points) on 16 vCPUs, summing to 35 s.", "BoltzTraP2, band interpolation and Boltzmann transport (8 atoms, 2 bands, 538 irreducible k-points): 16 s on 4 vCPUs (AMD EPYC).", "Together these used 14 vCPU-minutes."]}}